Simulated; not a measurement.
{"material": "amorphous SiO₂/largely crystalline HfO₂ with an oxide layer of 50% Ba and 50% Y, at 3.6×10¹⁴ cations/cm²", "family": "thinner and thicker dipole layers between amorphous silica and largely crystalline hafnia", "design": {"dopant": "Y", "codopant": "Ba", "share": 50, "cations": 4}, "added_cations_1e14_per_cm2": {"Ba": 1.81, "Y": 1.81}, "method": "Learned potentials made this structure. NEP89 quenched the two films, and PET-MAD relaxed them, and then, with every mass set to 25 u, melted the middle of the stack at 5000 K, held it at 3200 K for 4.5 ps, cooled it to 1400 K in 9 ps and then to 100 K, and relaxed it. r²SCAN at 500 eV (PAW, Γ point, dipole correction) then relaxed it for up to 12 steps, towards 0.12 eV/Å. Atoms tagged 0 stayed where the potentials put them, and those tagged 2 moved as one body. The undoped stacks' and crystalline oxides' values were calculated beforehand in the DFT code, with the same PAW files. A threshold shift is the vacuum step of a blank, which is the same stack with a layer of HfO₂, less this stack's. The blank's layer has as many cations as this one. What HSE06 adds to the blank is taken from a blank with eight. No cell was tested for whether bonds still join the silica to the hafnia.", "check_against_measurements": "At this dose the method failed its check. With La, Al and Y, mean shifts from the blank were 0.165 V off, where predicting no shift gives 0.166, though the three came out in the measured order. From the stack with no layer, which wasn't the check's zero, they were 0.05 V off. The measured values were interpolated or scaled from other doses, and the other elements and quantities are unchecked at this one. No measured shift was compared for Ba. Measured with Y alone, in other stacks: −0.14 V for 0.1 nm of its oxide, and −0.22 V for 0.7 nm (Zheng et al., IEEE Transactions on Electron Devices, 2022).", "limits": "There is no silicon channel, gate metal or fixed charge, and the layer was put at the interface by hand. The potentials have no explicit long-range electrostatics. PET-MAD's energies favour large dipoles more than r²SCAN's do, so it probably exaggerates differences between layers. The slab's free faces can set its gap. The melt's height is fixed by an assumed volume for each oxide, which the added thickness mostly repeats.", "note": "This is one small glass. Its step scatters from glass to glass by 0.6 to 1.2 V, depending on the layer, so only the mean of many is a prediction. A state's shares are as the DFT code divides it among the atoms, and another division would give other shares.", "zero_of_the_shifts": "The blank only adds HfO₂ to HfO₂, which should shift nothing, yet its vacuum step lies 0.21 ± 0.05 V from that of the stack with no layer, for an unknown cause. So the zero of these shifts is unsure by about that much, and those from the blank were mostly more negative than the measured ones.", "threshold_shift_of_all_cells_V": {"mean": -0.535, "standard_error": 0.074, "cells": 128, "mean_from_the_stack_with_no_layer": -0.322}, "r2SCAN": {"vacuum_step_hafnia_less_silica_eV": 1.242, "slab_gap_eV": 3.644, "highest_filled_state_shares": {"Si": 0.0, "O": 0.95, "Hf": 0.05, "Ba": 0.0, "Y": 0.0}, "lowest_empty_state_shares": {"Si": 0.4, "O": 0.58, "Hf": 0.01, "Ba": 0.01, "Y": 0.0}, "threshold_shift_V": -1.741, "largest_force_left_eV_per_angstrom": 0.078, "dopants": {"Ba": {"effective_coordination_number": 6.73, "oxygen_bond_angstrom": 2.788, "share_of_its_oxygens_on_Si": 0.75, "share_of_its_oxygens_on_Hf": 0.56}, "Y": {"effective_coordination_number": 5.57, "oxygen_bond_angstrom": 2.257, "share_of_its_oxygens_on_Si": 0.36, "share_of_its_oxygens_on_Hf": 0.73}}, "Si_O_Si_bridges": 41, "oxygens_on_one_Si": 14, "O_O_bonds": 0}, "structure_from_the_learned_potentials": {"cell_angstrom": [10.5, 10.5, 29.0], "elements": "Si O O Si Si Si Si O O Si Si O Si O O O O O O Si O O Si O O O O Si O Si O Si O O O O O O Si O O O Si O Si O Si Si O Si O Si Si O O Si O O O O O O O Si O Si O O O O O O O O O O Hf O O O O O O Hf Hf O Hf Hf Hf Hf O Hf O O Hf Hf Hf O O O O O O Hf Hf O O O O O O O Hf O O Hf O O O O O Hf O Hf O O O O O O O Hf O Hf O Hf Hf O O O Hf O Hf Hf Ba Y O Ba Y O O O O", "tags": "111001111100101010001101100110101000101010111000011100101001101101110101111211211211111112111211211121221121112122111221211122121221121121112211111111111", "positions_angstrom": [[10.108, 1.017, 17.12], [4.124, 5.041, 10.506], [3.862, 9.018, 12.304], [3.596, 3.694, 6.693], [5.059, 10.08, 8.513], [7.375, 5.69, 13.456], [2.9, 5.745, 11.327], [10.199, 10.219, 12.297], [8.842, 1.987, 12.305], [3.156, 8.804, 10.866], [6.963, 6.134, 8.28], [6.933, 4.547, 8.571], [10.48, 9.407, 10.899], [4.485, 0.013, 5.302], [7.996, 6.306, 12.086], [4.47, 0.942, 7.817], [1.044, 1.702, 16.694], [0.477, 1.61, 7.96], [4.698, 9.013, 7.365], [1.615, 8.083, 7.152], [3.299, 5.743, 12.895], [10.37, 5.946, 9.376], [4.222, 6.594, 6.646], [1.365, 5.071, 11.297], [9.155, 3.884, 10.172], [10.227, 4.294, 7.302], [6.672, 10.283, 8.679], [2.571, 2.263, 12.112], [4.453, 1.651, 16.795], [5.058, 1.201, 6.3], [5.842, 6.255, 13.693], [3.952, 9.093, 5.901], [9.968, 10.448, 9.764], [4.401, 7.62, 5.365], [2.312, 8.982, 5.943], [0.42, 6.954, 7.079], [2.961, 7.218, 10.655], [8.428, 6.353, 7.578], [4.47, 3.604, 9.85], [5.656, 6.439, 7.388], [1.611, 9.322, 10.768], [4.059, 3.789, 8.24], [3.406, 10.087, 13.487], [3.516, 2.652, 10.807], [7.634, 3.439, 9.516], [4.502, 2.638, 5.849], [7.608, 0.792, 7.78], [0.862, 3.185, 7.777], [8.03, 2.126, 8.652], [7.938, 7.6, 11.051], [0.045, 1.661, 14.078], [0.271, 4.582, 10.139], [9.959, 5.845, 7.818], [2.048, 3.235, 6.677], [9.562, 8.068, 10.867], [10.395, 0.1, 8.214], [7.168, 7.03, 9.672], [1.39, 3.783, 9.204], [3.802, 5.15, 6.044], [4.228, 9.621, 9.852], [3.361, 0.934, 12.558], [8.996, 0.065, 7.351], [1.044, 1.938, 11.584], [4.291, 5.871, 14.168], [0.916, 9.347, 7.953], [10.316, 1.356, 12.494], [6.074, 3.056, 10.216], [6.728, 9.349, 16.068], [6.688, 1.162, 6.464], [1.143, 5.06, 15.962], [2.917, 7.122, 7.561], [8.116, 6.351, 14.789], [3.734, 10.298, 19.615], [2.768, 3.425, 16.908], [6.223, 3.161, 18.867], [6.776, 0.173, 23.698], [7.776, 2.671, 17.738], [7.182, 0.961, 14.194], [8.706, 5.949, 22.057], [1.062, 8.543, 19.198], [8.94, 1.642, 16.156], [9.97, 3.909, 21.316], [4.626, 10.336, 14.498], [5.958, 0.702, 15.802], [1.909, 5.168, 17.84], [3.935, 7.206, 15.014], [2.808, 1.306, 17.964], [5.291, 6.49, 19.137], [0.231, 2.268, 20.273], [5.304, 5.749, 22.567], [9.876, 3.995, 14.796], [5.63, 2.121, 20.656], [5.065, 8.159, 17.859], [3.617, 9.34, 22.525], [7.091, 9.306, 18.27], [10.372, 5.841, 20.688], [7.643, 7.527, 21.351], [3.843, 2.317, 19.511], [1.287, 3.726, 19.201], [2.368, 3.13, 13.483], [6.688, 4.75, 23.541], [4.431, 4.634, 15.193], [0.408, 7.45, 21.821], [5.536, 9.792, 22.507], [3.073, 8.665, 18.666], [9.218, 7.386, 19.955], [7.45, 2.616, 21.608], [6.281, 5.896, 20.793], [8.661, 4.393, 17.331], [3.724, 7.411, 20.219], [2.028, 2.412, 21.442], [6.521, 8.148, 19.813], [2.78, 0.484, 21.27], [6.102, 7.82, 22.677], [6.595, 2.851, 16.064], [9.6, 5.561, 16.107], [3.796, 4.942, 18.814], [6.422, 0.205, 20.89], [4.662, 4.036, 21.544], [0.084, 6.009, 18.359], [3.55, 6.481, 23.069], [2.957, 3.938, 20.556], [2.586, 7.03, 17.502], [9.94, 8.076, 17.994], [8.585, 9.206, 21.968], [9.929, 0.741, 21.412], [10.212, 9.932, 16.867], [8.941, 2.336, 23.647], [8.922, 9.616, 19.055], [1.877, 5.575, 21.035], [4.497, 1.227, 22.094], [1.271, 3.158, 15.163], [5.869, 5.575, 17.416], [8.218, 0.865, 22.528], [10.475, 7.486, 16.025], [10.215, 9.235, 20.769], [8.342, 3.992, 22.742], [9.581, 1.783, 18.531], [1.431, 0.866, 19.455], [2.722, 9.901, 17.11], [2.5, 7.608, 21.825], [1.495, 9.539, 21.573], [8.423, 2.566, 14.269], [4.852, 3.762, 17.014], [8.951, 9.215, 14.532], [6.086, 7.246, 16.017], [7.405, 4.098, 13.487], [6.231, 0.552, 11.828], [2.086, 8.246, 15.701], [7.239, 8.831, 11.761], [8.041, 7.648, 17.371], [2.01, 9.639, 14.089], [6.831, 0.731, 17.773]]}, "structure_after_r2SCAN": {"cell_angstrom": [10.5, 10.5, 29.0], "elements": "Si O O Si Si Si Si O O Si Si O Si O O O O O O Si O O Si O O O O Si O Si O Si O O O O O O Si O O O Si O Si O Si Si O Si O Si Si O O Si O O O O O O O Si O Si O O O O O O O O O O Hf O O O O O O Hf Hf O Hf Hf Hf Hf O Hf O O Hf Hf Hf O O O O O O Hf Hf O O O O O O O Hf O O Hf O O O O O Hf O Hf O O O O O O O Hf O Hf O Hf Hf O O O Hf O Hf Hf Ba Y O Ba Y O O O O", "tags": "111001111100101010001101100110101000101010111000011100101001101101110101111211211211111112111211211121221121112122111221211122121221121121112211111111111", "positions_angstrom": [[10.123, 0.926, 16.951], [4.108, 4.965, 10.54], [3.858, 8.869, 12.234], [3.596, 3.694, 6.693], [5.059, 10.08, 8.513], [7.368, 5.594, 13.304], [2.858, 5.7, 11.29], [10.225, 10.144, 12.241], [8.837, 1.898, 12.174], [3.146, 8.716, 10.798], [6.963, 6.134, 8.28], [6.933, 4.547, 8.571], [10.487, 9.352, 10.843], [4.485, 0.013, 5.302], [8.046, 6.224, 11.962], [4.47, 0.942, 7.817], [1.045, 1.635, 16.525], [0.477, 1.61, 7.96], [4.698, 9.013, 7.365], [1.615, 8.083, 7.152], [3.214, 5.745, 12.856], [10.367, 5.929, 9.367], [4.222, 6.594, 6.646], [1.314, 5.049, 11.293], [9.146, 3.875, 10.167], [10.227, 4.294, 7.302], [6.672, 10.283, 8.679], [2.552, 2.147, 11.961], [4.48, 1.576, 16.637], [5.058, 1.201, 6.3], [5.834, 6.17, 13.459], [3.952, 9.093, 5.901], [9.964, 10.434, 9.749], [4.401, 7.62, 5.365], [2.312, 8.982, 5.943], [0.42, 6.954, 7.079], [2.936, 7.137, 10.54], [8.428, 6.353, 7.578], [4.475, 3.564, 9.835], [5.656, 6.439, 7.388], [1.608, 9.245, 10.686], [4.059, 3.789, 8.24], [3.394, 10.0, 13.354], [3.512, 2.548, 10.676], [7.628, 3.434, 9.525], [4.502, 2.638, 5.849], [7.608, 0.792, 7.78], [0.862, 3.185, 7.777], [8.03, 2.126, 8.652], [7.956, 7.564, 11.011], [0.08, 1.613, 13.939], [0.243, 4.561, 10.134], [9.959, 5.845, 7.818], [2.048, 3.235, 6.677], [9.564, 8.026, 10.766], [10.395, 0.1, 8.214], [7.136, 7.052, 9.641], [1.39, 3.783, 9.204], [3.802, 5.15, 6.044], [4.216, 9.577, 9.816], [3.288, 0.768, 12.324], [8.996, 0.065, 7.351], [1.015, 1.876, 11.433], [4.313, 5.837, 14.04], [0.916, 9.347, 7.953], [10.313, 1.287, 12.379], [6.078, 3.042, 10.203], [6.696, 9.27, 15.909], [6.688, 1.162, 6.464], [1.163, 4.987, 15.772], [2.917, 7.122, 7.561], [8.086, 6.222, 14.653], [3.769, 10.191, 19.422], [2.788, 3.345, 16.693], [6.239, 3.074, 18.684], [6.799, 0.057, 23.501], [7.799, 2.578, 17.583], [7.201, 0.873, 14.055], [8.729, 5.834, 21.861], [1.091, 8.429, 19.003], [8.944, 1.53, 15.992], [9.993, 3.793, 21.12], [4.637, 10.352, 14.294], [5.972, 0.63, 15.663], [1.93, 5.069, 17.652], [4.007, 7.186, 14.877], [2.816, 1.216, 17.775], [5.31, 6.389, 18.966], [0.257, 2.164, 20.102], [5.326, 5.634, 22.37], [9.87, 3.898, 14.676], [5.648, 2.013, 20.47], [5.078, 8.05, 17.686], [3.639, 9.225, 22.329], [7.102, 9.213, 18.103], [10.383, 5.738, 20.511], [7.665, 7.412, 21.155], [3.859, 2.212, 19.313], [1.311, 3.609, 18.997], [2.419, 3.022, 13.32], [6.711, 4.635, 23.345], [4.476, 4.603, 15.053], [0.431, 7.334, 21.625], [5.559, 9.676, 22.31], [3.103, 8.574, 18.472], [9.241, 7.276, 19.755], [7.473, 2.5, 21.411], [6.302, 5.781, 20.594], [8.673, 4.294, 17.186], [3.736, 7.3, 20.019], [2.051, 2.297, 21.246], [6.544, 8.033, 19.622], [2.803, 0.368, 21.073], [6.124, 7.704, 22.481], [6.64, 2.764, 15.89], [9.617, 5.474, 15.978], [3.824, 4.828, 18.621], [6.444, 0.089, 20.694], [4.685, 3.92, 21.348], [0.092, 5.911, 18.118], [3.572, 6.365, 22.873], [2.978, 3.827, 20.368], [2.602, 6.928, 17.319], [9.968, 7.993, 17.811], [8.607, 9.091, 21.772], [9.951, 0.625, 21.216], [10.252, 9.844, 16.692], [8.964, 2.221, 23.45], [8.943, 9.512, 18.862], [1.9, 5.46, 20.838], [4.519, 1.111, 21.897], [1.296, 3.084, 15.008], [5.91, 5.478, 17.256], [8.241, 0.749, 22.331], [10.481, 7.399, 15.826], [10.239, 9.127, 20.588], [8.365, 3.876, 22.546], [9.597, 1.682, 18.358], [1.457, 0.757, 19.258], [2.74, 9.807, 16.92], [2.522, 7.492, 21.628], [1.518, 9.424, 21.377], [8.407, 2.502, 14.147], [4.876, 3.682, 16.876], [8.93, 9.122, 14.433], [6.13, 7.14, 15.868], [7.391, 4.002, 13.293], [6.196, 0.478, 11.796], [2.085, 8.124, 15.533], [7.289, 8.775, 11.777], [8.068, 7.578, 17.158], [2.006, 9.571, 13.974], [6.846, 0.645, 17.621]]}, "run_times": ["melt and quench of 2 cells with the learned potential PET-MAD, 64 runs (153 atoms): 1,870 to 5,090 s each on 4 vCPUs (AMD EPYC, Intel Xeon).", "r²SCAN relaxation, 128 runs (153 atoms): 103 to 1,250 s each on 16 vCPUs (AMD EPYC, Intel Xeon).", "HSE06 single point, 4 runs (153 atoms): 381 to 768 s each on 16 vCPUs (AMD EPYC, Intel Xeon)."]}